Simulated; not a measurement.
{"formula": "ZnSiAsP", "space_group": "I2_12_12_1", "property": "point defect", "of": {"defect": "O on As's site"}, "method": {"name": "HSE06 supercell at one k-point, with the atoms held where r²SCAN left them after a search in PBEsol, and corrected for its size", "program": "VASP 6.6.1, with our DFT code for the band gap and the permittivities, and pydefect 0.10.1 for the correction"}, "notes": ["Charges from +1 to −1 were calculated, in a supercell of 48 atoms whose images lie 10.2 Å apart. There, at one mean-value k-point, away from Γ, VASP relaxed eleven defect structures with PBEsol, and then, with r²SCAN, the best at each charge that the defect held. A relaxation stops, often at its first step in the second functional, once it is predicted to gain under 4 meV more in the first or 8 meV in the second, and that gain is counted. One that runs out of steps may have up to 50 meV left. The size correction (after Kumagai and Oba) uses a static permittivity of 11.9.", "Only the nearest neighbours are listed, so longer bonds may be left out.", "The remaining notes are on the crystal's structure and ground state.", "The gap in r²SCAN is typically 20 to 30% too narrow, by our tests."], "structure": {"cell": {"a": 5.471, "b": 5.509, "c": 10.694}, "sites": [["Zn", "4c", 0, 0.25, 0.1175], ["Si", "4c", 0, 0.25, 0.6213], ["As", "4a", 0.26, 0, 0.25], ["P", "4b", 0.25, 0.5197, 0]], "relaxed_in": "r²SCAN", "starting_structure": "a calculated one from the Materials Project"}, "values": {"host_band_gap_eV": 1.81, "stable_charges": [1, -1], "transition_levels": [{"charges": "+1/-1", "above_valence_band_eV": 1.14, "below_conduction_band_eV": 0.67}]}, "ground_state": {"method": "r²SCAN", "program": "our DFT code", "energy_above_hull_meV_per_atom": 8, "magnetic_order": "none"}, "notes_on_the_results": {"notes": ["VASP then ran HSE06 on four of the defect's structures and on the perfect cell, with the atoms held. Those are the states that were stable in r²SCAN or might become so, and the hybrid hasn't tested any other charge. The valence-band top is the perfect cell's highest level, moved by r²SCAN's step from its k-point to the true top, and the gap of 1.8 eV is HSE06's by our DFT code.", "As the Fermi level rises through the gap, the defect's charge goes from +1 to −1. (+1/−1) lies 1.14 eV above the valence-band top and 0.67 eV below the conduction-band bottom. It takes more than one electron at once (negative U), and there the charge 0 lies 0.33 eV higher.", "Counting from the valence-band top, the study from r²SCAN's energies, in the same gap, has (+1/−1) at 1.10 eV.", "At a charge of +1, it has 2 Si at 1.71 Å, where As had 2 Si at 2.35 Å and 2 Zn at 2.44 Å (of which 2 Zn are now 3.30 Å away), and lies 0.8 Å off the site. At a charge of −1, it has 1 Si at 1.63 Å and 2 Zn at 2.05 to 2.22 Å, where As had 2 Si at 2.35 Å and 2 Zn at 2.44 Å (of which 1 Si is now 2.99 Å away), and lies 0.9 Å off the site, and one Zn atom has moved 1.0 Å towards the defect's site."], "on_the_method": {"known_error": "Twenty donors' levels were 0.13 eV from measured ones on average, but the eight deeper than 0.1 eV were 0.3 off and the worst 1.2."}}, "run_times": {"this_property": ["Our DFT code, r²SCAN single point (8 atoms, 72 k-points): 11 s on 4 vCPUs (Intel Xeon Platinum 8259CL).", "Our DFT code, HSE06 single point with band energies (8 atoms, 5×5×5 k-mesh, bands at 3 k-points): 69 s on 16 vCPUs (AMD EPYC).", "Our DFT code, r²SCAN single point with band energies (8 atoms, 128 k-points, bands at 4 k-points): 10 s on 4 vCPUs (AMD EPYC).", "Our DFT code, r²SCAN DFPT Γ-point phonons, permittivity and Born charges with their ground state (8 atoms, 128 k-points, 432-point k-mesh for the density and further k-points of its own for the field's response): 43 s on 16 vCPUs (AMD EPYC).", "pydefect, finite-size charge corrections, 15 runs: 2 to 3 s each on 4 vCPUs (AMD EPYC), summing to 31 s.", "Its runs, timed or not, include those on the perfect crystal, and the semilocal search for the defect's structures."]}}